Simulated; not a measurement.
{"formula": "Sm3SbO7", "space_group": "Cmcm", "property": "Mössbauer parameters", "of": {"nucleus": "121Sb"}, "method": {"name": "r²SCAN", "program": "our DFT code", "known_error": "In our tests its isomer shifts missed 16 measured ones by 0.5 mm/s on average, and its quadrupole couplings missed 83 measured ones of various elements, three of them Sb's, by 10% in the median."}, "notes": ["The parameters are for atoms at rest. Velocities are for the γ ray of 37.13 keV. The coupling is eQVzz, for the ground level's tabulated quadrupole moment Q of −543 mb (Stone, IAEA, INDC(NDS)-0833, 2021).", "The isomer shift is against InSb, from the density at the nucleus by a straight line that is fitted to the measured shifts of 16 sites. In our tests that line put InSb itself at +0.47 mm/s, and not at zero. How well it ranks similar crystals hasn't been tested. Any hyperfine field from the 4f moments of Sm is left out.", "Spin–orbit coupling is left out, which can move the gradients at and beside Sb. In our tests it moved some heavy elements' by next to nothing, and Bi's in Bi₂Se₃ by over half.", "The remaining notes are on the crystal's structure and ground state.", "Sm is calculated as trivalent, with its 4f electrons held in the core, so their moment and levels are left out. Its PAW file is pslibrary's, regenerated with an added f projector that was set by agreement with VASP.", "Sm's empty 4f level may really lie below the conduction band, and narrow the gap.", "The gap in r²SCAN is usually too narrow, unless a real 4f level lies inside it.", "The ground state's values with spin–orbit coupling are our DFT code's without it, plus the changes that VASP finds in r²SCAN, since our DFT code can't add it with our PAW files that hold 4f electrons in the core."], "structure": {"cell": {"a": 7.566, "b": 10.726, "c": 7.614}, "sites": [["Sm", "4a", 0, 0, 0], ["Sm", "8g", 0.2338, 0.2667, 0.25], ["Sb", "4b", 0, 0.5, 0], ["O", "4c", 0, 0.1353, 0.25], ["O", "4c", 0, 0.4362, 0.25], ["O", "4c", 0, 0.8703, 0.25], ["O", "16h", 0.1925, 0.3772, 0.5289]], "relaxed_in": "r²SCAN", "starting_structure": "a calculated one from the Materials Project"}, "values": {"sites": {"Sb": {"isomer_shift_mm_per_s": 7.97, "quadrupole_coupling_mm_per_s": -6.16, "Vzz_1e21_V_per_m2": 14.0, "asymmetry": 0.31, "Vzz_axis": "along c"}}}, "ground_state": {"method": "r²SCAN", "program": "our DFT code", "energy_above_hull_meV_per_atom": 0, "magnetic_order_without_4f_moments": "none"}, "notes_on_the_results": {"notes": ["By Löwdin's projections, Sb's valence shell holds 0.99 s and 1.78 p electrons, of which the p orbital along the axis of Vzz holds 0.58 electrons, and the two across it 0.60 each on average. These counts move charge from anions to cations, so they compare only between sites with like neighbours, and to about 0.03 electron. In our tests an imbalance of under 0.2 electron followed the gradient poorly. In a few test crystals an s electron was worth about −19 mm/s of shift, and a p electron +1."]}, "run_times": {"this_property": ["Our DFT code, r²SCAN single point with electric field gradients (22 atoms, 128 k-points): 23 s on 4 vCPUs (AMD EPYC).", "Our DFT code, r²SCAN single point (22 atoms, 128 k-points): 37 s on 4 vCPUs (AMD EPYC).", "Together these used 4.0 vCPU-minutes."]}}